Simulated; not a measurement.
{"series": "Si3H8* → SiH3SiH2* + SiH3* on δ-Ni₂Si(100)", "what_changes": "the layer that covers the face", "about": "These values are gathered from the members' own records, and the series may have further members that aren't given here. A pair of members is compared in the methods that have both. The methods disagree on it if two put it in opposite orders, each by more than any stated margin, and it's otherwise too close to tell if one is within that margin. Signs are counted likewise. A percentage is null where the mean size is within the margin. Agreement between methods doesn't show that they're right.", "quantities": [{"quantity": "the top above the free molecule, in eV", "methods_and_checks": ["Plane-wave PAW DFT. rev-vdW-DF2 made the structures and vibrations, from starts that learned potentials proposed, and r²SCAN+rVV10, optB88-vdW and RPBE are single points on those structures. optB88-vdW is close kin to rev-vdW-DF2, so their agreement shows little. RPBE has no dispersion, so it binds large fragments too weakly, to the slab and to each other. A star marks what is adsorbed. Energies are electronic, with no zero-point energy unless they say so. PET-MAD ran with D3 dispersion. A covered cell keeps its whole layer, and no barrier to getting through that is counted. Against 15 barriers of small molecules on Ru, Rh, Ir and NiAl, derived from measurements (three are those of functionals that match molecular beams, one of them RPBE), the mean absolute error was 0.41 eV (46% of the mean size) in rev-vdW-DF2, 0.50 (55%) in r²SCAN+rVV10, 0.35 (39%) in optB88-vdW and 0.16 (18%) in RPBE. On average rev-vdW-DF2 put the 7 from the gas 0.56 eV (77%) too low, the 5 splittings on the surface 0.29 eV (31%) too low and the 3 recombinations 0.28 eV (22%) too high. In rev-vdW-DF2, 29 differences between them of over 0.2 eV (0.87 on average) were 58% off, and 86% had the right sign. So rev-vdW-DF2 missed our pass mark (0.2 eV and 25%, with differences under 50% off and 85% right in sign). RPBE met it. Trends between faces are barely tested. No measured case had a halogen, a precursor or a large ligand, or was on Mo or a silicide. That check is of clean faces. Among spectators only two values were checked, water's binding among O on Ru and CO's barrier to burning among O on Rh (with 0.44 of a layer, against the measured 0.5), and the mean absolute error was 0.18 eV (20% of the mean size) in rev-vdW-DF2, 0.33 (37%) in r²SCAN+rVV10, 0.18 (21%) in optB88-vdW and 0.27 (30%) in RPBE. These are too few for a pass."], "members": [{"member": "CH2CHCH2*, 3 in the cell, or 2.9 a nm²", "note": "Its own record lists doubts. ", "rev-vdW-DF2": -1.45, "r²SCAN+rVV10": -1.85, "optB88-vdW": -1.22, "RPBE": 0.42}, {"member": "PF3*, 3 in the cell, or 2.9 a nm²", "note": "Its own record lists doubts. ", "rev-vdW-DF2": -2.71, "r²SCAN+rVV10": -3.03, "optB88-vdW": -2.6, "RPBE": -0.88}, {"member": "CO*, 6 in the cell, or 5.7 a nm²", "note": "The Si–Si distance is already 3.09 Å in the minimum before this saddle, which is past what counts as a bond. Its own record lists doubts.", "rev-vdW-DF2": -0.53, "r²SCAN+rVV10": -0.76, "optB88-vdW": -0.45, "RPBE": 1.17}, {"member": "Cl*, 6 in the cell, or 5.7 a nm²", "note": "On the lowest proposed path DFT couldn't converge this step's saddle, so the barrier is only an estimate, which may be too high or too low. Its own record lists doubts.", "rev-vdW-DF2": -0.78, "r²SCAN+rVV10": -1.18, "optB88-vdW": -0.59, "RPBE": 0.89}, {"member": "Si*, 14 in the cell, or 13.4 a nm²", "note": "Its own record lists doubts.", "rev-vdW-DF2": 0.03, "r²SCAN+rVV10": -0.06, "optB88-vdW": 0.05, "RPBE": 1.18}], "agreement": {"margin": 0.05, "all methods but RPBE": {"on_each_member's_sign": {"agree": 4, "disagree": 0, "too_close_to_tell": 1}, "on_each_pair's_order": {"agree": 10, "disagree": 0}}, "all methods": {"on_each_member's_sign": {"agree": 1, "disagree": 4}, "on_each_pair's_order": {"agree": 9, "disagree": 0, "too_close_to_tell": 1}}, "r²SCAN+rVV10 against rev-vdW-DF2": {"on_each_member's_sign": {"agree": 4, "disagree": 0, "too_close_to_tell": 1}, "on_each_pair's_order": {"agree": 10, "disagree": 0}, "mean_difference": -0.288, "mean_absolute_difference_as_percent_of_the_mean_size": 26.2, "mean_absolute_difference_in_changes_between_members_as_percent_of_their_mean_size": 12.3}, "optB88-vdW against rev-vdW-DF2": {"on_each_member's_sign": {"agree": 4, "disagree": 0, "too_close_to_tell": 1}, "on_each_pair's_order": {"agree": 10, "disagree": 0}, "mean_difference": 0.126, "mean_absolute_difference_as_percent_of_the_mean_size": 11.5, "mean_absolute_difference_in_changes_between_members_as_percent_of_their_mean_size": 8.3}, "RPBE against rev-vdW-DF2": {"on_each_member's_sign": {"agree": 1, "disagree": 3, "too_close_to_tell": 1}, "on_each_pair's_order": {"agree": 9, "disagree": 0, "too_close_to_tell": 1}, "mean_difference": 1.64, "mean_absolute_difference_as_percent_of_the_mean_size": 149.5, "mean_absolute_difference_in_changes_between_members_as_percent_of_their_mean_size": 25.0}}}]}